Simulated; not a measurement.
{"series": "CH2C(CH2)NH*, on the clean faces of conductors", "what_changes": "the face", "about": "These values are gathered from the members' own records, and the series may have further members that aren't given here. A pair of members is compared in the methods that have both. The methods disagree on it if two put it in opposite orders, each by more than any stated margin, and it's otherwise too close to tell if one is within that margin. Signs are counted likewise. A percentage is null where the mean size is within the margin. Agreement between methods doesn't show that they're right.", "quantities": [{"quantity": "the energy of 3 CH4(g) + NH3(g) → CH2C(CH2)NH* + 5 H2(g), in eV", "methods_and_checks": ["Plane-wave PAW DFT. rev-vdW-DF2 made the structures and vibrations, from starts that learned potentials proposed, and r²SCAN+rVV10, optB88-vdW and RPBE are single points on those structures. optB88-vdW is close kin to rev-vdW-DF2, so their agreement shows little, and RPBE has no dispersion, so it binds large fragments too weakly. A star marks what is adsorbed. Each fragment is alone in its cell on a clean face, where a film that grows is crowded and rough. Energies are electronic, with no zero-point energy unless they say so. Against 9 binding energies of H, O and small molecules on Ru, Rh and Ir, derived from measurements, the mean absolute error was 0.33 eV (29% of the mean size) in rev-vdW-DF2, 0.49 (43%) in r²SCAN+rVV10, 0.33 (29%) in optB88-vdW and 0.29 (25%) in RPBE. In rev-vdW-DF2, all of them were too strong. RPBE's error is mostly that of NH₃ and two alkanes, which it binds too weakly or not at all. In rev-vdW-DF2, 7 differences between them of over 0.2 eV (0.61 on average) were 25% off, and 100% had the right sign. So rev-vdW-DF2 missed our pass mark (0.2 eV and 25%, with differences under 50% off and 85% right in sign). Trends between faces are barely tested. No measured case had a halogen, a precursor or a large ligand, or was on Mo or a compound."], "members": [{"member": "CoSi₂(111)", "rev-vdW-DF2": 2.53, "r²SCAN+rVV10": 2.72, "optB88-vdW": 2.48, "RPBE": 3.91}, {"member": "HfN(100)", "rev-vdW-DF2": 1.55, "r²SCAN+rVV10": 1.5, "optB88-vdW": 1.27, "RPBE": 2.84}, {"member": "NiAl(100)", "rev-vdW-DF2": 0.82, "r²SCAN+rVV10": 1.01, "optB88-vdW": 0.72, "RPBE": 2.21}, {"member": "NiSi(010)", "rev-vdW-DF2": 1.68, "r²SCAN+rVV10": 1.75, "optB88-vdW": 1.65, "RPBE": 3.16}, {"member": "NiSi₂(111)", "rev-vdW-DF2": 2.12, "r²SCAN+rVV10": 2.36, "optB88-vdW": 2.05, "RPBE": 3.39}, {"member": "δ-Ni₂Si(100)", "rev-vdW-DF2": 2.65, "r²SCAN+rVV10": 2.91, "optB88-vdW": 2.66, "RPBE": 4.04}, {"member": "η₂-CuAl(001)", "rev-vdW-DF2": 1.57, "r²SCAN+rVV10": 1.92, "optB88-vdW": 1.39, "RPBE": 2.85}, {"member": "θ-CuAl₂(001)", "note": "It moves an atom of the slab by 0.85 Å, so it doesn't simply lie on the face as that was cut.", "rev-vdW-DF2": 1.65, "r²SCAN+rVV10": 1.79, "optB88-vdW": 1.48, "RPBE": 2.84}], "agreement": {"margin": 0.05, "all methods but RPBE": {"on_each_member's_sign": {"agree": 8, "disagree": 0}, "on_each_pair's_order": {"agree": 24, "disagree": 2, "too_close_to_tell": 2}}, "all methods": {"on_each_member's_sign": {"agree": 8, "disagree": 0}, "on_each_pair's_order": {"agree": 23, "disagree": 2, "too_close_to_tell": 3}}, "r²SCAN+rVV10 against rev-vdW-DF2": {"on_each_member's_sign": {"agree": 8, "disagree": 0}, "on_each_pair's_order": {"agree": 24, "disagree": 2, "too_close_to_tell": 2}, "mean_difference": 0.174, "mean_absolute_difference_as_percent_of_the_mean_size": 10.2, "mean_absolute_difference_in_changes_between_members_as_percent_of_their_mean_size": 20.9}, "optB88-vdW against rev-vdW-DF2": {"on_each_member's_sign": {"agree": 8, "disagree": 0}, "on_each_pair's_order": {"agree": 26, "disagree": 0, "too_close_to_tell": 2}, "mean_difference": -0.109, "mean_absolute_difference_as_percent_of_the_mean_size": 6.1, "mean_absolute_difference_in_changes_between_members_as_percent_of_their_mean_size": 16.3}, "RPBE against rev-vdW-DF2": {"on_each_member's_sign": {"agree": 8, "disagree": 0}, "on_each_pair's_order": {"agree": 24, "disagree": 0, "too_close_to_tell": 4}, "mean_difference": 1.33, "mean_absolute_difference_as_percent_of_the_mean_size": 73.2, "mean_absolute_difference_in_changes_between_members_as_percent_of_their_mean_size": 15.7}}}]}